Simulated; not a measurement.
{"formula": "CoPt2", "space_group": "P-3m1", "property": "plasma frequency and Fermi velocity", "method": {"name": "r²SCAN", "program": "The DFT code and BoltzTraP2 26.3.1", "known_error": "In our tests on 28 metals, its plasma frequencies missed the measured ones by 13% in the median and were mostly too high, most of all in the magnets Fe and FeSn, at 1.7 and 2.6 times the measured."}, "notes": ["BoltzTraP2 interpolated the bands from 231 irreducible k-points. The sums over the Fermi surface are at 300 K, without spin–orbit coupling. The plasma frequency is Drude's, unscreened. All electrons are taken to have one mean free path λ, which isn't calculated. Correlations that make electrons heavier are left out.", "These are the figures of the magnetic order that is given, and can change much with that order.", "The remaining notes are on the crystal's structure and ground state.", "r²SCAN puts the magnetic metals Cr, Fe and Co too low in energy beside many of their compounds, so one that has been made can seem unstable, most of all where that element is among its competing phases.", "r²SCAN can give a metal moments that are too large, or that the real one lacks, and can choose the wrong order."], "caution": "The crystal's structure or ground state is in some doubt; see the notes after the results.", "structure": {"cell": {"a": 2.715, "c": 6.654}, "sites": [["Co", "1a", 0, 0, 0], ["Pt", "2d", "1/3", "2/3", 0.3143]], "relaxed_in": "r²SCAN", "starting_structure": "a calculated one from the Alexandria database"}, "values": {"plasma_frequency_eV": 6.6, "rms_fermi_velocity_1e5_m_per_s": 5.34, "resistivity_times_mean_free_path_1e-16_ohm_m2": 6.75, "lowest_plasma_frequency_eV": 2.46, "highest_plasma_frequency_eV": 7.89, "resistivity_times_mean_free_path_along_best_axis_1e-16_ohm_m2": 4.76, "resistivity_times_mean_free_path_along_worst_axis_1e-16_ohm_m2": 40.7}, "ground_state": {"method": "r²SCAN", "program": "dft", "energy_above_hull_meV_per_atom": 40, "magnetic_order": "antiferromagnetic"}, "notes_on_the_results": {"notes": ["The plasma frequency is 7.89 eV in the ab plane and 2.46 along c, with a root mean square of 6.60. On their own k-mesh, these sums have 0.83 states per eV and atom at the Fermi level.", "The resistivity times λ is 4.76 × 10⁻¹⁶ Ω m² in the ab plane and 40.7 along c, with a harmonic mean of 6.75.", "The remaining notes are on the crystal's structure and ground state.", "The crystal lies 40 meV per atom above another structure of this formula, one from Alexandria in space group I4/mmm."]}, "run_times": {"this_property": ["r²SCAN single point with band energies, 3 runs (6 atoms, 2,304 k-points, spin-polarised): from 14 s (bands at 101 k-points) to 17 s (bands at 231 k-points) on 16 vCPUs (AMD EPYC), summing to 47 s.", "BoltzTraP2, band interpolation and Boltzmann transport, 2 runs (6 atoms, 24 bands): 26 s (231 irreducible k-points) and 28 s (101 irreducible k-points) on 4 vCPUs (AMD EPYC).", "Together these used 16 vCPU-minutes."]}}